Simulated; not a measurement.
{"formula": "Ag2CdSnSe3S", "space_group": "Cm", "property": "point defect", "of": {"defect": "interstitial H"}, "method": {"name": "HSE06 supercell at one k-point, with the atoms held where r²SCAN+rVV10 left them after a search in PBEsol, and corrected for its size", "program": "VASP 6.6.1, with our DFT code for the band gap and the permittivities, and pydefect 0.10.1 for the correction", "known_error": "Hydrogen's levels were 0.09 eV from measured ones on average in eight semiconductors."}, "notes": ["Charges from +1 to −1 were calculated, in a supercell of 48 atoms whose images lie 11.2 Å apart. There, at one mean-value k-point, away from Γ, VASP relaxed twelve defect structures with PBEsol, and then, with r²SCAN+rVV10, the best at each charge that the defect held. A relaxation stops, often at its first step in the second functional, once it is predicted to gain under 4 meV more in the first or 8 meV in the second, and that gain is counted. One that runs out of steps may have up to 50 meV left. The size correction (after Kumagai and Oba) uses a static permittivity of 9.9 to 11.5 by axis, from our DFT code's perturbation theory with r²SCAN. That functional gives this crystal a direct gap of only 0.28 eV, so the permittivity is a rough one, from a coarse k-mesh that avoids the points of high symmetry.", "A shallow level's depth isn't the hybrid's own, since the model takes its mass and permittivity from the study in r²SCAN.", "The remaining notes are on the crystal's structure and ground state.", "r²SCAN+rVV10 puts Cu's and Ag's filled d levels too high, so such a compound's gap is typically 0.6 to 1.1 eV too narrow, and can close."], "caution": "Some of these results are doubtful; see the notes after them.", "values": {"host_band_gap_eV": 0.82, "stable_charges": [1, 0], "transition_levels": [{"charges": "+1/0", "above_valence_band_eV": 0.81, "below_conduction_band_eV": 0.01, "kind": "shallow donor"}]}, "structure": {"cell": {"a": 8.29, "b": 8.4, "c": 7.368, "beta": 123.9}, "sites": [["Ag", "4b", 0, 0.2329, 0], ["Cd", "2a", 0.4971, 0, 0.4806], ["Sn", "2a", 1.0028, 0, 0.4867], ["Se", "2a", 0.6324, 0, 0.2278], ["Se", "4b", 0.1202, 0.2434, 0.7351], ["S", "2a", 0.1245, 0, 0.253]], "relaxed_in": "r²SCAN+rVV10", "starting_structure": "a calculated one from the Open Quantum Materials Database"}, "ground_state": {"method": "r²SCAN+rVV10", "program": "our DFT code", "energy_above_hull_meV_per_atom": 18, "magnetic_order": "none"}, "notes_on_the_results": {"notes": ["VASP then ran HSE06 on three of the defect's structures and on the perfect cell, with the atoms held. Those are the states that were stable in r²SCAN or might become so, and the hybrid hasn't tested any other charge. The valence-band top is the perfect cell's highest level, moved by r²SCAN's step from its k-point to the true top, and the gap of 0.8 eV is HSE06's by our DFT code. These values leave out spin–orbit coupling, which narrows the ground state's gap by 0.03 eV.", "As the Fermi level rises through the gap, the defect's charge goes from +1 to 0. (+1/0) is shallow: no deeper state of its electron was found, and a hydrogen-like model with a calculated band mass of 0.097 free-electron masses binds it by roughly 0.011 eV. No negative state was found to be stable in the gap (though the crossing (+1/−1) lies only 0.40 eV inside the conduction band).", "Counting from the valence-band top, the study from r²SCAN+rVV10's energies, in the same gap, has (+1/0) shallow, about 0.011 eV from the conduction-band bottom by a hydrogen-like model.", "At a charge of +1, it has 1 S at 1.37 Å, and one Ag atom has moved 0.9 Å away from it.", "Only its likeliest places were calculated, so a lower one may have been missed. With so narrow a gap in r²SCAN the bands are far from parabolic, so the band mass is rough, and so is a shallow level's depth. Only the nearest neighbours are listed, so longer bonds may be left out."]}, "run_times": {"this_property": ["Our DFT code, r²SCAN single point, 2 runs (8 atoms): 12 s (45 k-points) and 30 s (180 k-points) on 4 vCPUs (AMD EPYC).", "Our DFT code, r²SCAN single point with band energies (8 atoms, 120 k-points, bands at 172 k-points): 19 s on 16 vCPUs (AMD EPYC).", "Our DFT code, r²SCAN single point with band energies, 2 runs (8 atoms): 17 s (100 k-points, bands at 4 k-points) and 21 s (120 k-points, bands at 5 k-points) on 4 vCPUs (AMD EPYC).", "Our DFT code, HSE06 single point with band energies, 2 runs (8 atoms, 75 k-points): 1.8 min (bands at 1 k-point) and 2.6 min (bands at 5 k-points) on 16 vCPUs.", "Our DFT code, HSE06 single point (8 atoms, 75 k-points): 2.3 min on 16 vCPUs (Intel Xeon).", "Our DFT code, r²SCAN DFPT permittivity and Born charges with their ground state (8 atoms, 45 k-points): 2.2 min on 16 vCPUs (AMD EPYC).", "Our DFT code, r²SCAN DFPT Γ-point phonons with their ground state (8 atoms, 45 k-points): 7.6 min on 16 vCPUs (AMD EPYC).", "pydefect, finite-size charge corrections, 17 runs: 2 to 4 s each on 4 vCPUs, summing to 37 s.", "Its runs, timed or not, include those on the perfect crystal, and the semilocal search for the defect's structures."]}}